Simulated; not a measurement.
{"formula": "BaAsSe3", "space_group": "P2_1/c", "property": "point defect", "of": {"defect": "N on Se's site", "site": ["Se", "4e", 0.1269, 0.1938, 0.9536]}, "method": {"name": "r²SCAN+rVV10 supercell at one k-point, searched from several starting structures in PBEsol, corrected for its size, and set against HSE06's band edges", "program": "VASP 6.6.1, with our DFT code for the band edges and the permittivity, and pydefect 0.10.1 for the correction", "known_error": "Twenty-four acceptors' levels were 0.26 eV from measured ones on average, and mostly too deep, and localised holes were up to 0.8 eV too deep; formation energies were 0.5 eV off for Schottky and Frenkel pairs, nearly all in halides, and a like calculation of neutral oxygen vacancies was 0.8 eV off."}, "notes": ["N₂ is taken as no richer than at 1000 K and 1 bar, and all else is at 0 K.", "The remaining notes are on the crystal's structure and ground state.", "The gap in r²SCAN+rVV10 is typically 20 to 30% too narrow, by our tests."], "caution": "Some of these results are doubtful; see the notes after them.", "structure": {"cell": {"a": 7.187, "b": 8.158, "c": 12.392, "beta": 124.15}, "sites": [["Ba", "4e", 0.207, 0.1025, 0.2495], ["As", "4e", 0.1257, 0.614, 0.067], ["Se", "4e", 0.1269, 0.1938, 0.9536], ["Se", "4e", 0.2936, 0.7083, 0.965], ["Se", "4e", 0.3602, 0.5047, 0.2722]], "relaxed_in": "r²SCAN+rVV10", "starting_structure": "a calculated one from the Alexandria database"}, "values": {"host_band_gap_eV": 2.42, "stable_charges": [1, 0, -1], "transition_levels": [{"charges": "+1/0", "above_valence_band_eV": 0.77, "below_conduction_band_eV": 1.65}, {"charges": "0/-1", "above_valence_band_eV": 0.87, "below_conduction_band_eV": 1.54, "kind": "hole localised at the defect"}], "formation_energy_with_fermi_level_at_valence_band_top_eV": {"+1": 2.98, "0": 3.74, "-1": 4.61}, "formation_energy_with_fermi_level_in_mid_gap_eV": 3.4, "growth_for_these_energies": {"favours_the_defect": "most", "chemical_potentials_from_elements_at_0_K_eV": {"N": -1.03, "Se": 0.0}, "in_equilibrium_with": ["the phases into which the crystal would decompose, in its place", "N₂ gas at 1000 K and 1 bar", "elemental Se"]}, "unpaired_electrons": {"+1": 0, "0": 1, "-1": 0}, "capture_of_a_carrier": {"charge_before": 0, "captures": "electron", "zero_phonon_line_eV": 1.54, "relaxation_energy_eV": 0.64, "mean_phonon_energy_meV": 26, "huang_rhys_factor": 24.5, "classical_barrier_to_nonradiative_capture_eV": 0.32, "emission_peak_if_radiative_eV": 0.9, "emission_width_at_300_K_eV": 0.45}}, "ground_state": {"method": "r²SCAN+rVV10", "program": "our DFT code", "energy_above_hull_meV_per_atom": 11, "magnetic_order": "none"}, "notes_on_the_results": {"notes": ["Charges from +1 to −1 were calculated, in a supercell of 60 atoms whose images lie 10.9 Å apart. There, at one mean-value k-point, away from Γ, VASP relaxed twelve defect structures with PBEsol, and then, with r²SCAN+rVV10, the best at each charge that the defect held. A relaxation stops, often at its first step in the second functional, once it is predicted to gain under 4 meV more in the first or 8 meV in the second, and that gain is counted. One that runs out of steps may have up to 50 meV left. The size correction (after Kumagai and Oba) uses a static permittivity of 9.6 to 11.0 by axis. Of three sites it is on the one that is lowest at a charge of −1, by 0.19 and 0.26 eV in PBEsol. Its other charges were started only there, and on another site its levels may differ.", "Aligned by the mean electrostatic potential, HSE06's valence-band top lies 0.28 eV below r²SCAN+rVV10's, and its conduction-band bottom 0.29 eV above r²SCAN+rVV10's, whose gap is 1.84 eV with the supercell's settings. Unless it is said below, a deep level stays put while those edges move, so its depth changes by that edge's shift.", "At the level (0/−1) the hole is localised on and around one N (one with 1 As and 3 Ba neighbours). Its energy is taken from the orbital that it empties, in the distorted cell with that orbital filled, since r²SCAN would spread it out, and moves with the valence-band top from r²SCAN to HSE06.", "At a charge of −1, it has 1 As at 1.71 Å, where Se had 1 As at 2.30 Å, and lies 0.5 Å off the site. At a charge of +1, it has 1 As at 1.84 Å and 1 Se at 1.86 Å, where Se had 1 As at 2.30 Å, and lies 0.6 Å off the site, and one Se atom has moved 2.4 Å towards the defect's site. At a charge of 0 the defect has the localised hole. 56% of its orbital is on one N, with 24% on one Se nearby. The N's bond to As, of 1.71 Å, lengthens by 0.03 Å, and its 3 bonds to Ba, of 2.73 to 3.49 Å, change by between −0.05 and +0.82 Å. The N moves 0.50 Å relative to those neighbours.", "These energies put the crystal 11 meV per atom above its competing phases of other formulas, which is within the functional's error, so it is taken as level with them, which narrows the chemical potentials' range or fixes them.", "At a charge of 0 the defect can capture an electron from the conduction-band bottom, which frees 1.54 eV. The atoms then move, by 7.6 amu^½ Å in mass-weighted distance, and give 0.64 eV to phonons, so the emission peaks at 0.90 eV. Of that relaxation, 0.11 eV is the correction for the cell's size, mostly for the ions' polarisation beyond it. The motion and its forces are only those within the cell. By the forces that set off that motion, the phonons' mean energy is 26 meV, and so the Huang–Rhys factor is 25. That makes the band 0.30 eV wide at half its height in the cold, and 0.45 eV at 300 K. The two states' parabolas cross 0.32 eV up, which is the classical barrier to capture without light. Any error in HSE06's gap passes into these energies. Stiff modes rule the phonons' mean energy, so the Huang–Rhys factor is a lower bound. The electron is taken from its band's edge, though by this method it first traps itself in this crystal, by perhaps 0.18 eV, which would lower the zero-phonon line by as much. In our tests in GaN, this method's emission peaks were 0.15 to 0.9 eV too low.", "The charge 0 is stable by only 0.05 eV, which is within this method's error, so it may not be stable at all. Only the nearest neighbours are listed, so longer bonds may be left out. HSE06 often makes so wide a gap too narrow, by a few tenths of an eV or, in the widest, by over 2 eV, so levels may lie further from one edge or both than is given, and one just inside the true gap may be missed. The edges' error also passes into the formation energies of charged states, and of those with a shallow or localised carrier."]}, "run_times": {"this_property": ["Our DFT code, r²SCAN single point (20 atoms, 24 k-points): 21 s on 4 vCPUs (AMD EPYC).", "Our DFT code, r²SCAN single point (20 atoms, 72 k-points): 15 s on 16 vCPUs (AMD EPYC).", "Our DFT code, r²SCAN single point with band energies, 4 runs (20 atoms): from 12 s (36 k-points, bands at 4 k-points) to 21 s (24 k-points, bands at 36 k-points) on 16 vCPUs (AMD EPYC), summing to 71 s.", "Our DFT code, HSE06 single point with band energies (20 atoms, 24 k-points, bands at 5 k-points): 5.6 min on 32 vCPUs (AMD EPYC).", "Our DFT code, r²SCAN DFPT Γ-point phonons, permittivity and Born charges with their ground state (20 atoms, 24 k-points, further k-points of its own for the field's response): 2.4 min on 16 vCPUs (AMD EPYC).", "pydefect, finite-size charge corrections, 39 runs: 2 to 5 s each on 4 vCPUs, summing to 2.0 min.", "Its runs, timed or not, include those on the perfect crystal, and any on an element, but not those behind its hull of competing phases."]}}